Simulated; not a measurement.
{"title": "SiH₃(g) + H* → SiH₄(g), at a surface Si atom on H-covered 4H-SiC(11-20)", "sort": "abstraction by a radical", "process": "epitaxy on 4H-SiC from the vapour, or its doping, pretreatment or contamination", "equation": "SiH₃(g) + H* → SiH₄(g)", "surface": "H-covered 4H-SiC(11-20): the unreconstructed a-plane. Each dangling bond bears H. The site is a surface Si atom. In the equation, * marks a group on the surface.", "molecules": ["the silyl radical"], "series": [{"series": "abstraction by a radical, as the reaction changes (crystal: 4H-SiC; face: (11-20); cover of the other sites: H; at a surface Si atom)", "what_changes": "the reaction", "here": "SiH₃(g) + H* → SiH₄(g)"}, {"series": "abstraction by a radical, as the face changes (reaction: SiH₃(g) + H* → SiH₄(g); crystal: 4H-SiC; cover of the other sites: H)", "what_changes": "the face", "here": "(11-20), at a surface Si atom"}], "method": {"slab": "The slab has 5 atomic layers, and was built at the bulk's r²SCAN+rVV10 lattice constants. Its lowest layer is held, as is the underside's ending of H. The top's reconstruction and cover were chosen, and weren't tested against others. For this record DFT relaxed all but the 32 held atoms of the slab's 112 (Si₄₀C₄₀H₃₂), in a periodic cell of 10.65 by 10.07 Å at 90° (1.07 nm²) that is 22.5 Å high.", "dft": "Plane-wave PAW DFT in our DFT code, with a cutoff of 510 eV (around which the plane waves fade out), a 2×2 mesh of k-points shifted from Γ by 0.5 and 0.5 of a step, Gaussian smearing of 0.02 eV and a dipole correction. Each gas is one molecule in a box, at the same cutoff. Structures were converged on r²SCAN+rVV10's own forces, to 0.03 eV/Å unless a doubt says otherwise, by our optimiser, in which a learned potential only chooses the next point. Each energy is then a single point with a search for lower electronic states, magnetic ones included. The values in HSE06-D3(BJ), rev-vdW-DF2, RPBE and ωB97M-V are such single points on r²SCAN+rVV10's structures, and not those methods' own minima or saddles. RPBE has no dispersion term, so can put a state that dispersion binds, as it does a large adsorbed molecule, far too high.", "search": "Paths were searched with the potential PET-MAD (PET-MAD-S 1.6, learned from r²SCAN without spin), with D3(BJ) added. From 1 choice of reacting atoms it relaxed 80 poses with the bonds half made, tried to climb from 7 of them to saddles, and drove the bonds from 10 other starts, and found 10 paths, repeats included. One of the lowest paths was then tried in DFT. Each saddle has a negative curvature in DFT, and was followed down on both sides. A lower path, or another reaction altogether, may exist. Any barrier between the gas and the path's start wasn't searched for in DFT.", "clusters": "A value “on a cluster” is the slab's in ωB97M-V, plus the named method's less ωB97M-V's on C3H13Si2, which is cut from each structure around the reacting atoms, with H on its 7 cut bonds. A gas is its own cluster. Those runs are our DFT code's, all-electron and scalar-relativistic, with the functionals in x2c-TZVPPall with added diffuse functions, and with no counterpoise correction. CCSD(T) is on restricted Hartree–Fock orbitals, with a frozen core and frozen natural orbitals, in x2c-TZVPPall, and MP2 adds the step to x2c-QZVPPall with diffuse functions, without extrapolating. Whatever the cluster leaves out, such as most of a molecule's binding by dispersion, stays the hybrid's. As a test of the cut, the change from r²SCAN+rVV10 to ωB97M-V in the barrier differs by 0.01 eV between cluster and slab, or 4% of that value.", "zero_point_terms": "They are harmonic, from the vibrations of 11 atoms at and around the reacting bonds, with all the others held. Each is for r²SCAN+rVV10's own states, and needn't suit a method whose value is between others."}, "known_errors": ["This sort of step missed our check against measurements. Against 3 measured activation energies for an H atom to take hydrogen from silicon or diamond, with zero-point terms added and the lowest of our mechanisms for each, r²SCAN+rVV10 was off by 0.15 eV on average (131% of their mean size), and too low in each. Most of that error is diamond's, as silicon has almost no barrier.", "In 94 random steps of this kind, a second search with two to four times the tries found a path more than 0.1 eV lower, or one with no barrier, in 6, where barriers averaged 1.0 eV. Six slower ones hadn't ended, and neither search can find a mechanism that wasn't among its routes.", "On our structures, mostly of non-metals, VASP's single points repeated 133 of r²SCAN+rVV10's barriers to 0.008 eV on average (1% of their mean size), and 159 reaction energies to 0.012 eV (1%). A finer k-mesh moved such values by under 0.01 eV on average (under 1%), and by 0.17 eV at most.", "Energies are electronic ones, extrapolated to no smearing, with no zero-point, thermal or entropy terms and no spin–orbit coupling. They hold for this slab and coverage, and the slab's size wasn't varied for this case."], "doubts": ["Some of these results are doubtful; see the notes after them."], "reacting_bonds": {"site_and_mechanism": "the radical bonds to the H atom", "bonds_to_form": ["Si113–H111"], "bonds_to_break": ["Si9–H111"]}, "outcome": "One saddle was found on the path.", "values": [{"quantity": "barrier", "definition": "The energy of the saddle less that of intermediate 1.", "eV": {"r²SCAN+rVV10": 0.19, "CCSD(T) on a cluster": 0.4, "HSE06-D3(BJ)": 0.2, "rev-vdW-DF2": 0.11, "RPBE": 0.14, "ωB97M-V": 0.34}, "agreement": "The slab's 4 methods with dispersion span 0.23 eV, or 121% of r²SCAN+rVV10's value.", "zero_point_term_to_add_eV": {"r²SCAN+rVV10": -0.11}}, {"quantity": "saddle's energy from the gas", "definition": "The energy of the saddle less that of the reactants apart. It's negative where the saddle lies below the gas's level.", "eV": {"r²SCAN+rVV10": -0.01, "CCSD(T) on a cluster": 0.21, "HSE06-D3(BJ)": -0.1, "rev-vdW-DF2": -0.1, "RPBE": 0.21, "ωB97M-V": 0.14}, "agreement": "The slab's 4 methods with dispersion disagree on the sign, and span 0.24 eV.", "zero_point_term_to_add_eV": {"r²SCAN+rVV10": -0.09}}, {"quantity": "reverse barrier", "definition": "The energy of the saddle less that of the path's end.", "eV": {"r²SCAN+rVV10": 0.26, "CCSD(T) on a cluster": 0.47, "HSE06-D3(BJ)": 0.2, "rev-vdW-DF2": 0.21, "RPBE": 0.31, "ωB97M-V": 0.38}, "agreement": "The slab's 4 methods with dispersion span 0.18 eV, or 69% of r²SCAN+rVV10's value.", "zero_point_term_to_add_eV": {"r²SCAN+rVV10": -0.14}}, {"quantity": "largest rise", "definition": "Each method's own largest rise from one state to a later one, between the reactants and the products, among the states that it calculated. In r²SCAN+rVV10 it's from intermediate 1 to the saddle.", "eV": {"r²SCAN+rVV10": 0.19, "CCSD(T) on a cluster": 0.4, "HSE06-D3(BJ)": 0.26, "rev-vdW-DF2": 0.18, "RPBE": 0.21, "ωB97M-V": 0.34}, "agreement": "The slab's 4 methods with dispersion span 0.16 eV, or 84% of r²SCAN+rVV10's value.", "zero_point_term_to_add_eV": {"r²SCAN+rVV10": -0.11}}, {"quantity": "adsorption energy", "definition": "The energy of intermediate 1 less that of the reactants apart. It's negative where the gas binds, before it reacts. Only places near the reacting sites were searched.", "eV": {"r²SCAN+rVV10": -0.19, "CCSD(T) on a cluster": -0.2, "HSE06-D3(BJ)": -0.3, "rev-vdW-DF2": -0.21, "RPBE": 0.07, "ωB97M-V": -0.2}, "agreement": "The slab's 4 methods with dispersion agree on the sign, and span 0.11 eV, or 58% of r²SCAN+rVV10's value. RPBE, without dispersion, has the opposite sign to r²SCAN+rVV10.", "zero_point_term_to_add_eV": {"r²SCAN+rVV10": 0.02}}, {"quantity": "reaction energy", "definition": "The energy of the products apart less that of the reactants apart. It's negative where the step releases energy. The surface after was relaxed from this path's end, and may not be in its lowest form.", "eV": {"r²SCAN+rVV10": -0.09, "CCSD(T) on a cluster": -0.04, "HSE06-D3(BJ)": -0.05, "rev-vdW-DF2": -0.13, "RPBE": -0.19, "ωB97M-V": -0.02}, "agreement": "The slab's 4 methods with dispersion agree on the sign, and span 0.11 eV. RPBE, without dispersion, has the same sign as r²SCAN+rVV10.", "zero_point_term_to_add_eV": {"r²SCAN+rVV10": 0.03}}, {"quantity": "reaction energy before anything leaves", "definition": "The energy of the path's end less that of the reactants apart.", "eV": {"r²SCAN+rVV10": -0.26, "CCSD(T) on a cluster": -0.26, "HSE06-D3(BJ)": -0.3, "rev-vdW-DF2": -0.31, "RPBE": -0.09, "ωB97M-V": -0.25}, "agreement": "The slab's 4 methods with dispersion agree on the sign, and span 0.06 eV, or 23% of r²SCAN+rVV10's value. RPBE, without dispersion, has the same sign as r²SCAN+rVV10.", "zero_point_term_to_add_eV": {"r²SCAN+rVV10": 0.06}}, {"quantity": "desorption energy of what leaves", "definition": "The energy of the products apart less that of the path's end. It includes the surface's relaxation afterwards, and no barrier to it was searched for.", "eV": {"r²SCAN+rVV10": 0.18, "CCSD(T) on a cluster": 0.23, "HSE06-D3(BJ)": 0.26, "rev-vdW-DF2": 0.18, "RPBE": -0.09, "ωB97M-V": 0.22}, "agreement": "The slab's 4 methods with dispersion agree on the sign, and span 0.08 eV, or 44% of r²SCAN+rVV10's value. RPBE, without dispersion, has the opposite sign to r²SCAN+rVV10.", "zero_point_term_to_add_eV": {"r²SCAN+rVV10": -0.03}}], "rate_constants": {"about": "log₁₀ of rates in s⁻¹ over one saddle at one site, by harmonic transition-state theory. Each takes its method's energies, and r²SCAN+rVV10's quantum vibrations of the atoms that the zero-point terms cover, with those under 50 cm⁻¹ raised to that. The spread is that of the methods with dispersion. It isn't the whole error, since tunnelling, other paths, anharmonic motion and the other atoms' entropy are left out. None is given where a barrier is too low for the theory, or from a molecule that the method binds by under 3kT. They haven't been checked against measurements, and aren't rates of growth or etching.", "tables": [{"of": "From the gas over the saddle. It's for a free site and an ideal gas at 1 Torr, and holds while adsorbed molecules mostly desorb again. None is given where they would mostly fill the site.", "rates": [{"celsius": 1100, "log10_per_second": {"r²SCAN+rVV10": null, "CCSD(T) on a cluster": 4.5, "HSE06-D3(BJ)": null, "rev-vdW-DF2": null, "RPBE": 4.5, "ωB97M-V": null}}]}]}, "notes": ["Where two minima follow each other on the path, the saddle between them wasn't located. They can differ in conformation or in bonding."], "states": {"about": "All of these are r²SCAN+rVV10's, unless a key names another method. An atom's number is its place in the cell, and a bonded neighbour is any atom within about 1.3 times the sum of the covalent radii, which at a saddle can be a mere contact. Energies count from the surface before the step, with any arriving gas far away. An imaginary wavenumber is from DFT's curvature along a direction that the optimiser's model gave, so its size is a lower limit. Stiff vibrations are the harmonic ones above 1300 cm⁻¹, of the atoms around the reacting bonds alone. Atoms' moments are Hirshfeld's. A slab's gap and edges are those of the whole thin slab at its k-points, surface states and underside included, so they aren't the material's own. Those points omit Γ, so they can overstate even the slab's gap, and serve only to compare states. Where a molecule has no bound empty level, its LUMO is a state of its box. The dipole is the whole cell's, and is positive where its positive end is on top.", "in_order": [{"state": "the surface before the step", "is": "a minimum", "lengths_Å": {"Si9–H111": 1.49}, "stiff_vibrations_per_cm": [2159, 3021, 3039], "bonded_neighbours_Å": {"Si9": "H111 1.49, C8 1.87, C11 1.87, C23 1.88", "H111": "Si9 1.49"}, "bader_charges_e": {"Si9": 2.88, "H111": -0.71}, "gap_eV": {"r²SCAN+rVV10": 3.95, "HSE06-D3(BJ)": 4.53}, "band_edges_from_the_vacuum_eV": {"r²SCAN+rVV10": {"highest_filled": -5.6, "lowest_empty": -1.65}, "HSE06-D3(BJ)": {"highest_filled": -5.99, "lowest_empty": -1.46}}, "dipole_e_Å": 0.0}, {"state": "the arriving gas", "is": "a molecule of SiH₃", "stiff_vibrations_per_cm": [2203, 2240, 2241], "bonded_neighbours_Å": {"Si113": "H116 1.48, H114 1.48, H115 1.48"}, "bader_charges_e": {"Si113": 2.07}, "moments_muB": {"molecule": 1.0, "Si113": 0.86}, "homo_lumo_gap_eV": {"r²SCAN+rVV10": 2.72, "HSE06-D3(BJ)": 3.07}}, {"state": "the path's start", "is": "a minimum", "energy_eV": -0.19, "lengths_Å": {"Si113–H111": 3.12, "Si9–H111": 1.5}}, {"state": "intermediate 1", "is": "a minimum", "energy_eV": -0.19, "lengths_Å": {"Si113–H111": 2.73, "Si9–H111": 1.5}, "stiff_vibrations_per_cm": [2124, 2196, 2227, 2235, 3020, 3039], "bonded_neighbours_Å": {"Si9": "H111 1.50, C8 1.87, C11 1.87, C23 1.88", "H111": "Si9 1.50", "Si113": "H115 1.48, H116 1.48, H114 1.48"}, "bader_charges_e": {"Si9": 2.88, "H111": -0.71, "Si113": 2.08}, "moments_muB": {"cell": 1.0, "Si113": 0.74}, "gap_eV": {"r²SCAN+rVV10": 2.44, "HSE06-D3(BJ)": 2.83}, "dipole_e_Å": -0.04}, {"state": "the saddle", "is": "a saddle", "energy_eV": -0.01, "lengths_Å": {"Si113–H111": 1.76, "Si9–H111": 1.76}, "angles_deg": {"Si9–H111–Si113": 166}, "imaginary_wavenumber_per_cm": 743, "stiff_vibrations_per_cm": [2188, 2213, 2222, 3021, 3021], "bonded_neighbours_Å": {"Si9": "H111 1.76, C8 1.87, C11 1.87, C23 1.87", "H111": "Si113 1.76, Si9 1.76", "Si113": "H115 1.48, H116 1.49, H114 1.49, H111 1.76"}, "bader_charges_e": {"Si9": 2.47, "H111": -0.52, "Si113": 2.3}, "moments_muB": {"cell": 1.0, "Si113": 0.37, "Si9": 0.28}, "gap_eV": {"r²SCAN+rVV10": 1.27, "HSE06-D3(BJ)": 1.67}, "dipole_e_Å": -0.12}, {"state": "the path's end", "is": "a minimum", "energy_eV": -0.26, "lengths_Å": {"Si113–H111": 1.48, "Si9–H111": 3.7}, "stiff_vibrations_per_cm": [2213, 2233, 2238, 2241, 3028, 3032], "bonded_neighbours_Å": {"Si9": "C8 1.87, C11 1.88, C23 1.88", "H111": "Si113 1.48", "Si113": "H116 1.48, H115 1.48, H114 1.48, H111 1.48"}, "bader_charges_e": {"Si9": 2.15, "H111": -0.69, "Si113": 2.76}, "moments_muB": {"cell": 1.0, "Si9": 0.59}, "gap_eV": {"r²SCAN+rVV10": 1.89, "HSE06-D3(BJ)": 2.33}, "dipole_e_Å": -0.01}, {"state": "the surface after the step", "is": "a minimum", "stiff_vibrations_per_cm": [3028, 3034], "bonded_neighbours_Å": {"Si9": "C8 1.87, C11 1.88, C23 1.88"}, "bader_charges_e": {"Si9": 2.15}, "moments_muB": {"cell": 1.0, "Si9": 0.6}, "gap_eV": {"r²SCAN+rVV10": 1.9, "HSE06-D3(BJ)": 2.34}, "band_edges_from_the_vacuum_eV": {"r²SCAN+rVV10": {"highest_filled": -4.56, "lowest_empty": -2.65}, "HSE06-D3(BJ)": {"highest_filled": -4.84, "lowest_empty": -2.5}}, "dipole_e_Å": -0.01}, {"state": "the leaving gas", "is": "a molecule of SiH₄", "lengths_Å": {"Si113–H111": 1.48}, "stiff_vibrations_per_cm": [2238, 2242, 2243, 2244], "bonded_neighbours_Å": {"H111": "Si113 1.48", "Si113": "H116 1.48, H111 1.48, H115 1.48, H114 1.48"}, "bader_charges_e": {"H111": -0.69, "Si113": 2.77}, "homo_lumo_gap_eV": {"r²SCAN+rVV10": 8.81, "HSE06-D3(BJ)": 9.02}}]}, "structures": {"about": "Positions in Å of the reacting groups and the atoms that hold them, with the vacuum along +z. The slab is periodic in its plane, so two bonded atoms may be printed a cell apart. The minima and saddles are r²SCAN+rVV10's.", "the path's start": "C8 6.19 4.39 13.31; Si9 4.44 5.05 13.34; C11 4.46 6.92 13.32; C23 3.55 4.40 11.81; H111 3.75 4.58 14.58; Si113 2.24 3.15 16.91; H114 2.12 1.68 17.12; H115 3.25 3.75 17.83; H116 0.93 3.83 17.03", "the saddle": "C8 6.19 4.39 13.32; Si9 4.45 5.05 13.31; C11 4.45 6.92 13.32; C23 3.55 4.40 11.80; H111 3.75 4.56 14.86; Si113 3.37 4.32 16.56; H114 3.23 2.89 16.94; H115 4.52 4.91 17.29; H116 2.12 5.05 16.91", "the path's end": "C8 6.19 4.38 13.32; Si9 4.44 5.05 13.33; C11 4.45 6.93 13.32; C23 3.55 4.40 11.81; H111 2.50 3.72 16.19; Si113 1.79 2.84 17.15; H114 1.93 1.43 16.71; H115 2.37 3.00 18.50; H116 0.35 3.21 17.18"}, "notes_on_the_results": {"doubts": ["One of the potential's lowest adsorbed complexes reacted as DFT relaxed it, by this step or another, so there may be a way with no barrier, or a deeper well before the saddle."]}, "run_times": ["relaxations with the learned potential PET-MAD and D3(BJ) (112 atoms): 26 s on 8 vCPUs (AMD EPYC).", "search for the step's paths with the learned potential PET-MAD and D3(BJ) (116 atoms): 603 s on 16 vCPUs (AMD EPYC).", "r²SCAN+rVV10 relaxation in our DFT code, with the learned potential PET-MAD choosing the steps, 3 runs (111 to 116 atoms): 69 to 658 s each on 16 vCPUs (AMD EPYC, AMD EPYC 9755).", "r²SCAN+rVV10 single point in our DFT code, with a search for lower electronic states, 7 runs (111 to 116 atoms): 82 to 500 s each on 16 vCPUs (AMD EPYC, Intel Xeon, Intel Xeon 6975P-C).", "r²SCAN+rVV10 relaxation of a molecule in our DFT code, with the learned potential PET-MAD choosing the steps, 2 runs (4 to 5 atoms): 21 to 36 s each on 8 vCPUs (AMD EPYC, Intel Xeon).", "r²SCAN+rVV10 single point of a molecule in our DFT code, with a search for lower electronic states, 2 runs (4 to 5 atoms): 18 to 31 s each on 8 vCPUs (AMD EPYC, Intel Xeon).", "r²SCAN+rVV10 search for saddles and their ends in our DFT code, with the learned potential PET-MAD choosing the steps (116 atoms): 2,453 s on 16 vCPUs (Intel Xeon 6975P-C).", "rev-vdW-DF2 single point of a molecule in our DFT code, with a search for lower electronic states, 2 runs (4 to 5 atoms): 13 to 16 s each on 8 vCPUs (AMD EPYC, Intel Xeon).", "RPBE single point of a molecule in our DFT code, with a search for lower electronic states, 2 runs (4 to 5 atoms): 8 to 10 s each on 8 vCPUs (AMD EPYC, Intel Xeon).", "HSE06-D3(BJ) single point of a molecule in our DFT code, with a search for lower electronic states, 2 runs (4 to 5 atoms): 10 to 19 s each on 8 vCPUs (AMD EPYC, Intel Xeon).", "ωB97M-V single point of a molecule in our DFT code, with a search for lower electronic states, 2 runs (4 to 5 atoms): 63 to 64 s each on 8 vCPUs (AMD EPYC, Intel Xeon).", "rev-vdW-DF2 single point in our DFT code, with a search for lower electronic states (112 atoms): 41 s on 16 vCPUs (AMD EPYC).", "RPBE single point in our DFT code, with a search for lower electronic states (112 atoms): 38 s on 16 vCPUs (Intel Xeon).", "HSE06-D3(BJ) single point in our DFT code, with a search for lower electronic states (112 atoms): 478 s on 16 vCPUs (Intel Xeon).", "ωB97M-V single point in our DFT code, with a search for lower electronic states (112 atoms): 1,329 s on 16 vCPUs (Intel Xeon).", "rev-vdW-DF2 single points on 4 structures in our DFT code, with a search for lower electronic states (116 atoms): 224 s on 16 vCPUs (AMD EPYC).", "RPBE single points on 4 structures in our DFT code, with a search for lower electronic states (116 atoms): 812 s on 16 vCPUs (Intel Xeon).", "HSE06-D3(BJ) single points on 4 structures in our DFT code, with a search for lower electronic states (116 atoms): 1,170 s on 16 vCPUs (Intel Xeon).", "ωB97M-V single points on 4 structures in our DFT code, with a search for lower electronic states (116 atoms): 5,910 s on 16 vCPUs (Intel Xeon 6975P-C).", "r²SCAN+rVV10 force constants by finite differences in our DFT code, 5 runs (111 to 116 atoms): 393 to 1,414 s each on 16 vCPUs (AMD EPYC, Intel Xeon).", "r²SCAN+rVV10 force constants by finite differences in our DFT code, 2 runs (4 to 5 atoms): 109 to 165 s each on 8 vCPUs (AMD EPYC, Intel Xeon).", "single points of a molecule or a capped cluster in HSE06-D3(BJ), ωB97M-V, r²SCAN+rVV10, in a triple-zeta basis, in our DFT code, 7 runs (4 to 18 atoms): 4 to 18 s each on 8 vCPUs (AMD EPYC, Intel Xeon).", "CCSD(T) of a molecule or a capped cluster in a triple-zeta basis, with MP2 in a quadruple-zeta one, in our DFT code, 7 runs (4 to 18 atoms): 4 to 584 s each on 8 vCPUs (AMD EPYC, Intel Xeon)."]}